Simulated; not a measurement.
{"film": "amorphous InGaZnO₄ of low density (4.75 g/cm³)", "defect": "an oxygen vacancy", "method": "Plane-wave PAW DFT in VASP 6.6.1, with the potentials In_d, Ga_d_GW, Zn, O and H, at 450 eV, in a periodic amorphous cell of about 72 metal atoms, made self-consistent at the one k-point (¼, ¼, ¼). Each run begins with a rough one in PBEsol, which in a charged cell gives a BRMIX warning, as it starts from neutral atoms. Every run is a single point at a structure that r²SCAN relaxed in our DFT code, in a cell that a learned potential had quenched. A defect's structure is a minimum from a search about one site. It needn't be the lowest there, nor its charge the stable one. The cell has one defect for about 100 O, and a uniform background cancels any charge. Its O are matched to the perfect film's by the least movement, which also names any vacant site, and a distance from the defect is from the nearest of that site and its H. The O K edge is the absorption of X-rays by one O's 1s electron, in the dipole approximation, as the mean of three polarisations. The cell is made self-consistent, without spin, with a whole 1s electron or half of one taken from that O and from the cell, in the meta-GGA r²SCAN or LAK. With that density held, the empty levels are found at four special k-points. A line's energy is its level, plus the cost in total energy of the whole hole in the same functional, plus one constant for each method, which puts crystalline ZnO's highest peak at 537.6 eV, the median of seven published spectra, which span 1.1 eV. Lines are Gaussians, 1 eV wide at half height, and there are no vibrations or excitations of a second electron. Everything is for 528 to 548 eV. The edge is where the cross-section first reaches 0.25 Mb, the mean energy is weighted by it, and a peak is a maximum that stands out by 3% of the highest. An initial-state shift is the depth of r²SCAN's 1s level with no hole, less the mean in the perfect cell. For that, the levels of the half of the atoms that lie furthest from the defect are aligned with the perfect cell's. The O is the hydroxyl's, or at a vacancy the one within 4 Å whose level the vacancy changes most, up or down. It's compared with the O at the same site of the perfect film. A film's spectrum would be the mean over all its O. The initial-state shifts aren't corrected for the charged defect's periodic images or background. In, Ga and Zn count as bonded to O within 2.65, 2.35 and 2.5 Å, and to H within 2.45, 2.2 and 2.25, and H to O within 1.3.", "film's_making": "The film is modelled by 8 cubic, periodic and stoichiometric cells of 168 atoms, with no surface and no hydrogen of their own. A learned potential cooled each from a melt, at 10 K/ps from 1,900 to 700 K, in a swollen box that it then released, which left it less dense, with wider voids. r²SCAN relaxed the cells to zero pressure, though a cube keeps a shear stress of about 1 GPa, and aged them: it put a vacancy (neutral, and +2) or a proton at each O, or a hydride beside each metal atom, relaxed, undid that and relaxed again, and kept any form that was over 0.04 eV lower with no O–O or metal–metal bond. A wider search can still find lower ones. A sputtered or ALD film isn't made so, and its structure may differ.", "known_errors": "At three sites in r²SCAN with a whole hole, a 3×3×3 mesh in place of the four k-points changed the cross-section by 1% on average, and moved the edge and peaks by at most 0.1 eV, though a faint peak can come or go. No larger cell was tried, and no second code has repeated a spectrum.", "lab_check": "Six measured peaks of crystalline β-Ga₂O₃, In₂O₃ and Mg(OH)₂ were compared with our nearest ones. On the scale that we had fixed beforehand, from the highest peaks of ZnO and MgO, r²SCAN's with a whole hole were 1.0 eV off on average, or 30% of the peaks' spacing, which misses our bar of 15%. That matched different peaks of MgO, so after seeing the spectra we set the scale here on ZnO alone. On it the miss is 0.5 eV (15%) with a whole hole in either functional, which is no fresh test. Half a hole does as well on the oxides, but gives no separate first peak in the hydroxide. The heights weren't checked, and we found no measured spectrum of a film like these or of a defect.", "series": "O K edges: oxygen vacancies in amorphous InGaZnO₄ of low density (4.75 g/cm³)", "cell": {"name": "cell 4, site 149, from a later search", "atoms_with_no_defect": "In24 Ga24 Zn24 O96", "side_Å": 13.71, "film's_density_g/cm³": 4.75}, "charge": "+2", "metals_about_the_vacant_site_in_the_perfect_film": "InZn3", "atoms_within_4_Å_of_the_defect_or_described_below,_by_their_numbers_in_this_cell,_xyz_in_Å": "the vacant site: 0.00 0.00 0.00; Zn 53: -1.49 0.82 1.00; O 121: -1.63 -1.08 0.56; Zn 62: 2.43 -0.08 0.45; In 22: -0.07 -2.01 1.46; O 110: 1.67 -1.80 0.43; O 101: 0.03 1.59 1.93; O 132: -2.05 1.69 -0.67; Zn 50: -1.28 1.10 -2.30; Zn 64: -2.71 -1.33 -1.00; O 148: -1.88 -0.69 -2.66; O 107: -0.23 -0.78 3.28; O 124: 2.96 1.63 -0.11; Ga 35: 0.99 0.72 3.19; O 111: 2.59 0.15 2.50; O 160: -3.09 1.08 2.22", "O": "atom 132", "is": "the most changed O within 4 Å", "neighbours_(and_how_many_O_each_metal_has)": "Zn at 1.89 Å (3 O), Zn at 1.96 Å (4 O), Zn at 2.00 Å (4 O), Zn at 2.04 Å (4 O)", "from_the_defect_Å": 2.74, "in_the_perfect_film": "Zn at 1.94 Å (4 O), Zn at 1.94 Å (4 O), Zn at 1.98 Å (4 O), Zn at 2.05 Å (4 O)", "moved_from_there_Å": 0.12, "initial-state_shift_in_r²SCAN_eV": 0.26, "of_which_the_change_from_the_perfect_film_eV": 0.35, "absorption_in_the_perfect_film": {"cross-section_in_Mb_at_every_0.5_eV_from_528_eV": {"r²SCAN, whole hole": "0.00 0.00 0.00 0.00 0.00 0.01 0.06 0.15 0.28 0.41 0.52 0.71 0.96 0.96 0.75 0.72 0.81 0.86 0.90 0.90 0.85 0.82 0.76 0.69 0.59 0.52 0.48 0.46 0.45 0.44 0.42 0.39 0.37 0.38 0.42 0.44 0.42 0.41 0.41 0.38 0.34", "r²SCAN, half a hole": "0.00 0.00 0.00 0.00 0.01 0.05 0.12 0.20 0.28 0.36 0.47 0.67 0.90 0.89 0.76 0.78 0.86 0.91 0.98 1.01 1.00 1.04 1.02 0.89 0.77 0.71 0.66 0.62 0.58 0.55 0.51 0.46 0.45 0.50 0.53 0.51 0.50 0.51 0.48 0.43 0.40", "LAK, whole hole": "0.00 0.00 0.00 0.00 0.00 0.02 0.08 0.18 0.31 0.42 0.53 0.73 0.90 0.84 0.74 0.79 0.85 0.85 0.83 0.82 0.81 0.76 0.68 0.65 0.58 0.51 0.47 0.44 0.42 0.41 0.40 0.37 0.36 0.39 0.42 0.42 0.40 0.40 0.40 0.37 0.34"}, "peaks_in_eV_(and_Mb)": {"r²SCAN, whole hole": "534.2 (1.01), 537.2 (0.91), 545.3 (0.44)", "r²SCAN, half a hole": "534.2 (0.93), 538.6 (1.05), 545.0 (0.53)", "LAK, whole hole": "534.1 (0.91), 536.2 (0.85), 545.1 (0.43)"}, "edge_eV": {"r²SCAN, whole hole": 531.9, "r²SCAN, half a hole": 531.84, "LAK, whole hole": 531.77}, "mean_energy_eV": {"r²SCAN, whole hole": 538.83, "r²SCAN, half a hole": 539.15, "LAK, whole hole": 538.77}}, "absorption_with_the_defect": {"cross-section_in_Mb_at_every_0.5_eV_from_528_eV": {"r²SCAN, whole hole": "0.00 0.00 0.00 0.00 0.00 0.01 0.04 0.12 0.25 0.44 0.64 0.81 0.95 0.93 0.80 0.75 0.77 0.86 0.95 0.93 0.81 0.72 0.70 0.65 0.58 0.52 0.46 0.45 0.46 0.45 0.41 0.39 0.37 0.36 0.38 0.40 0.39 0.39 0.40 0.38 0.33", "r²SCAN, half a hole": "0.00 0.00 0.00 0.00 0.01 0.03 0.10 0.17 0.25 0.37 0.55 0.77 0.91 0.88 0.80 0.79 0.82 0.94 1.06 1.10 1.01 0.97 0.93 0.84 0.76 0.67 0.61 0.63 0.62 0.55 0.50 0.46 0.44 0.46 0.47 0.46 0.46 0.48 0.47 0.41 0.37", "LAK, whole hole": "0.00 0.00 0.00 0.00 0.00 0.02 0.07 0.18 0.36 0.52 0.62 0.73 0.84 0.81 0.75 0.78 0.85 0.89 0.90 0.84 0.74 0.67 0.65 0.60 0.56 0.50 0.45 0.46 0.46 0.42 0.38 0.36 0.35 0.37 0.39 0.38 0.37 0.39 0.39 0.37 0.33"}, "peaks_in_eV_(and_Mb)": {"r²SCAN, whole hole": "534.2 (0.97), 537.1 (0.96), 546.9 (0.40)", "r²SCAN, half a hole": "534.1 (0.92), 537.4 (1.11), 546.6 (0.48)", "LAK, whole hole": "534.1 (0.85), 536.8 (0.90), 545.0 (0.39)"}, "edge_eV": {"r²SCAN, whole hole": 531.99, "r²SCAN, half a hole": 532.01, "LAK, whole hole": 531.71}, "mean_energy_eV": {"r²SCAN, whole hole": 538.71, "r²SCAN, half a hole": 539.03, "LAK, whole hole": 538.64}}, "change_from_the_perfect_film_eV": {"edge": {"r²SCAN, whole hole": 0.09, "r²SCAN, half a hole": 0.17, "LAK, whole hole": -0.07}, "mean energy": {"r²SCAN, whole hole": -0.11, "r²SCAN, half a hole": -0.13, "LAK, whole hole": -0.13}}, "run_times": ["r²SCAN ground state, with core levels and field gradients, in VASP, 2 runs (167 to 168 atoms): 566 to 742 s each on 16 vCPUs (AMD EPYC, Intel Xeon).", "r²SCAN single point with a core hole, and its absorption at that density, in VASP, 2 runs (167 to 168 atoms): 3,190 to 3,210 s each on 16 vCPUs (AMD EPYC).", "r²SCAN single point with half a core hole, and its absorption at that density, in VASP, 2 runs (167 to 168 atoms): 2,076 to 3,452 s each on 16 vCPUs (AMD EPYC).", "LAK single point with a core hole, and its absorption at that density, in VASP, 2 runs (167 to 168 atoms): 3,488 to 3,781 s each on 16 vCPUs (AMD EPYC).", "LAK ground state, with core levels and field gradients, in VASP, 2 runs (167 to 168 atoms): 925 to 1,324 s each on 16 vCPUs (AMD EPYC, Intel Xeon)."]}